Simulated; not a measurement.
{"formula": "Mn2AsPO7", "space_group": "Cm", "property": "band gap", "method": {"name": "HSE06, without phonons or spin–orbit coupling", "program": "dft"}, "notes": ["Whether the gap is direct is judged in the zone of the magnetic cell, which is twice as large as the crystal's primitive cell and folds its bands.", "Excitations within a partly filled d shell can absorb light far below this gap.", "The remaining notes are on the crystal's structure and ground state.", "r²SCAN+U can choose the wrong magnetic order, or give one to a crystal that really has none."], "structure": {"cell": {"a": 6.672, "b": 8.681, "c": 4.696, "beta": 102.37}, "sites": [["Mn", "4b", 0, 0.1928, 0], ["As", "2a", 0.2756, 0, 0.5939], ["P", "2a", 0.7252, 0, 0.4122], ["O", "2a", 0.131, 0, 0.2576], ["O", "2a", 0.5264, 0, 0.5435], ["O", "2a", 0.8972, 0, 0.6876], ["O", "4b", 0.2263, 0.3546, 0.2288], ["O", "4b", 0.265, 0.162, 0.7825]], "relaxed_in": "r²SCAN+U (U = 1.7 eV on Mn)", "starting_structure": "a calculated one from the Open Quantum Materials Database"}, "values": {"band_gap_eV": 4.26, "gap_type": "indirect", "least_direct_gap_eV": 4.32, "sizes_of_the_largest_moments_within_atomic_spheres_μB": {"Mn": 4.22}}, "ground_state": {"method": "r²SCAN+U", "program": "dft", "energy_above_hull_meV_per_atom": 5, "band_gap_eV": 3.16, "magnetic_order": "antiferromagnetic"}, "notes_on_the_results": {"on_the_method": {"known_error": "We have no test on such salts of divalent manganese, and in our tests on ten ionic halides without moments, to which it gave 4 to 6 eV, HSE06 was 1.1 to 2.6 eV narrower than the measured band gap."}}, "run_times": {"this_property": ["HSE06 single point with band energies (22 atoms, 24 k-points, bands at 6 k-points, spin-polarised): 64 s on 16 vCPUs (AMD EPYC)."]}}